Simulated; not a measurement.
{"formula": "RuGa2", "space_group": "Fddd", "property": "relaxed structure and ground state", "method": {"name": "B3LYP", "program": "dft", "in_general": "The crystal is relaxed with density functional theory in a plane-wave PAW code, using B3LYP, a hybrid functional that was fitted to molecules, with a fifth of exact exchange, with spin. DFT starts from a learned potential's guess (PET-MAD or PET-OMat) where that lies near the starting structure, and from the starting structure too where the guess goes far. A few collinear magnetic orders are tried wherever a moment survives, and the relaxation keeps the starting symmetry unless such an order lowers it. All this is at 0 K, for perfectly ordered crystals, without zero-point energy, spin–orbit coupling, a Hubbard U or long-range dispersion forces. Here r²SCAN relaxes each crystal first and searches its magnetic orders. B3LYP then relaxes it again on a coarser k-mesh, and its energy is corrected to the usual mesh by the change that r²SCAN shows between the two. In HSE06, where we tested it, that leaves an error of about 2 meV per atom in an insulator, and up to 20 in a metal. Where both functionals give a crystal no moments and a gap of over 0.15 eV, and r²SCAN shows that the coarser mesh displaces its structure, that is corrected in the same way."}, "values": {"volume_Å3_per_atom": 14.64, "density_g_per_cm3": 9.09, "formation_energy_eV_per_atom": -0.419, "band_gap_eV": 0.9, "least_direct_gap_eV": 1.5, "magnetic_order": "none"}, "structure": {"origin_choice": 2, "cell": {"a": 4.807, "b": 8.376, "c": 8.727}, "sites": [["Ru", "8a", 0.125, 0.125, 0.125], ["Ga", "16f", 0.125, 0.4539, 0.125]], "relaxed_in": "B3LYP", "starting_structure": "a calculated one from the Materials Project", "before_relaxation": {"space_group": "Fddd", "origin_choice": 2, "cell": {"a": 4.727, "b": 8.189, "c": 8.69}, "sites": [["Ru", "8a", 0.125, 0.125, 0.125], ["Ga", "16f", 0.125, 0.4559, 0.125]]}}, "notes_on_the_results": {"notes": ["Relaxed RuGa₂: space group Fddd, 6 atoms in the primitive cell, 14.64 Å³ per atom, 9.09 g/cm³", "Neighbours: Ru has 10 Ga (4 at 2.58, 2 at 2.75 and 4 at 2.80 Å). Ga has 5 Ru (2 at 2.58, 1 at 2.75 and 2 at 2.80 Å) and 5 Ga (2 at 2.61, 2 at 2.74 and 1 at 2.87 Å). The shortest Ru–Ru distance is 3.25 Å.", "Formation energy: −0.419 eV per atom, from hcp Ru (space group P6_3/mmc) and α-Ga (space group Cmce).", "Magnetism: no moments. No lower state with moments came from a search in r²SCAN, or from a start with high spins in B3LYP.", "r²SCAN had relaxed the crystal to 14.00 Å³ per atom.", "Band gap (B3LYP): 0.90 eV, indirect, from Γ to a point near k = (0.71, 0, 0). The least direct gap is 1.50 eV, at a point near k = (0, 0, 0.56). On this structure r²SCAN's gap is 0.26 eV, and its least direct gap is 1.08 eV. Here k is in the reciprocal axes of the conventional cell."]}, "run_times": {"this_calculation": ["r²SCAN single point, 6 runs (6 atoms): from 4 s (5×5×5 k-mesh) to 8 s (8×8×8 k-mesh) on 4 vCPUs (AMD EPYC), summing to 36 s.", "r²SCAN relaxation (6 atoms, 6×6×6 k-mesh, 6 steps): 10 s on 4 vCPUs (AMD EPYC).", "B3LYP single point, 3 runs (6 atoms): from 13 s (6×6×6 k-mesh) to 27 s (5×5×5 k-mesh, spin-polarised) on 16 vCPUs, summing to 56 s.", "B3LYP single point (6 atoms, 5×5×5 k-mesh, spin-polarised): 43 s on 16 vCPUs (AMD EPYC).", "B3LYP relaxation (6 atoms, 5×5×5 k-mesh, 5 steps): 21 s on 16 vCPUs (AMD EPYC).", "r²SCAN single point with band energies, 5 runs (6 atoms, 256 k-points): from 6 s (bands at 30 k-points) to 22 s (bands at 56 k-points) on 4 vCPUs, summing to 63 s.", "B3LYP single point with band energies (6 atoms, 6×6×6 k-mesh, bands at 5 k-points): 16 s on 16 vCPUs (AMD EPYC).", "Together these used 44 vCPU-minutes."]}}